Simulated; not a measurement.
{"formula": "HgZnSe2", "space_group": "Pna2_1", "property": "point defect", "of": {"defect": "Li on Zn's site"}, "method": {"name": "DD-RSH-CAM supercell at one k-point, with the atoms held where r²SCAN+rVV10 left them after a search in PBEsol, and corrected for its size", "program": "VASP 6.6.1, with our DFT code for the band gap and the permittivities, and pydefect 0.10.1 for the correction", "known_error": "Four deep acceptors' levels were 0.4 to 1.2 eV deeper than measured."}, "notes": ["Charges from +1 to −1 were calculated, in a supercell of 48 atoms whose images lie 9.9 Å apart. There, at one mean-value k-point, away from Γ, VASP relaxed ten defect structures with PBEsol, and then, with r²SCAN+rVV10, the best at each charge that the defect held. A relaxation stops, often at its first step in the second functional, once it is predicted to gain under 4 meV more in the first or 8 meV in the second, and that gain is counted. One that runs out of steps may have up to 50 meV left. The size correction (after Kumagai and Oba) uses a static permittivity of 13.9 to 15.2 by axis.", "This Li has no valence electron left to give once the defect's charge is −1, so at +1 the further holes are on the host's atoms. Only the nearest neighbours are listed, so longer bonds may be left out.", "The remaining notes are on the crystal's structure and ground state.", "Without spin–orbit coupling, a narrow gap in r²SCAN+rVV10 of a compound of Sb, Te, Hg or Tl can be too wide as well as too narrow."], "caution": "Some of these results are doubtful; see the notes after them.", "values": {"host_band_gap_eV": 1.46, "stable_charges": [1, 0, -1], "transition_levels": [{"charges": "+1/0", "above_valence_band_eV": 0.01, "below_conduction_band_eV": 1.44}, {"charges": "0/-1", "above_valence_band_eV": 0.05, "below_conduction_band_eV": 1.41, "kind": "shallow acceptor"}]}, "structure": {"cell": {"a": 7.162, "b": 8.323, "c": 6.83}, "sites": [["Hg", "4a", 0.0875, 0.1241, 0], ["Zn", "4a", 0.0788, 0.6255, 0.0027], ["Se", "4a", 0.0678, 0.6113, 0.6452], ["Se", "4a", 0.0963, 0.1387, 0.6113]], "relaxed_in": "r²SCAN+rVV10", "starting_structure": "a calculated one from the Alexandria database"}, "ground_state": {"method": "r²SCAN+rVV10", "program": "our DFT code", "energy_above_hull_meV_per_atom": 20, "magnetic_order": "none"}, "notes_on_the_results": {"notes": ["VASP then ran DD-RSH-CAM on three of the defect's structures and on the perfect cell, with the atoms held. Those are the states that were stable in r²SCAN or might become so, and the hybrid hasn't tested any other charge. The valence-band top is the perfect cell's highest level, moved by r²SCAN's step from its k-point to the true top, and the gap of 1.5 eV is DD-RSH-CAM's by our DFT code. These values leave out spin–orbit coupling, which narrows the ground state's gap by 0.10 eV. DD-RSH-CAM's share of exact exchange falls from 100% at short range to 12% at long range, which is the inverse of the crystal's electronic permittivity, and is half way between at 0.4 Å.", "As the Fermi level rises through the gap, the defect's charge goes from +1 to 0, then −1. (+1/0) lies 0.01 eV above the valence-band top and 1.44 eV below the conduction-band bottom. (0/−1) is shallow: no deeper state of its hole was found, and a hydrogen-like model with a calculated band mass of 0.72 free-electron masses binds it by roughly 0.047 eV.", "Counting from the valence-band top, the study from r²SCAN+rVV10's energies, in HSE06's gap of 1.1 eV, has (0/−1) shallow, about 0.047 eV from the valence-band top by a hydrogen-like model.", "At a charge of −1, it has 4 Se at 2.46 Å, where Zn had 4 Se at 2.44 Å. At a charge of +1, it has 4 Se at 2.36 to 2.58 Å, where Zn had 4 Se at 2.44 Å, and lies 0.7 Å off the site, and one Se atom has moved 1.1 Å towards the defect's site, and two Se have formed a bond of 2.46 Å.", "In DD-RSH-CAM some of the charge is in a band at a charge of 0, so that state is left out.", "At a charge of +1, DD-RSH-CAM leaves a force of 0.7 eV/Å, net of any in the perfect cell, on an atom, so that state might gain up to some tenths of an eV by relaxing.", "These further numbers aren't settled. A state at a charge of 0 isn't counted, since some of the charge is in a band. If it is counted, then by DD-RSH-CAM's own states, at +1, 0 and −1, (0/−1) lies 0.14 eV above the valence-band top. The energy of so spread a hole depends on the cell. At its one k-point, the perfect crystal's highest filled level lies 0.24 eV below the valence-band top, and the hole gains up to 0.20 eV by exchange with itself.", "A shallow level's depth isn't the hybrid's own, since the model takes its mass and permittivity from the study in r²SCAN. The level (+1/0) lies so near the valence-band top that the charge +1 may not be stable.", "Another form of this crystal is 3 meV per atom lower, so this one may be unstable to a distortion that this supercell can't hold."]}, "run_times": {"this_property": ["Our DFT code, r²SCAN DFPT permittivity and Born charges with their ground state (16 atoms, 96 k-points, further k-points of its own for the field's response): 4.8 min on 16 vCPUs (Intel Xeon).", "Our DFT code, RPA@r²SCAN dielectric matrix at one q-point with its ground state (16 atoms, 2 k-points, 1,698 empty bands, 150 eV screening cutoff): 67 s on 16 vCPUs (AMD EPYC).", "Our DFT code, DD-RSH-CAM single point (16 atoms, 54 k-points): 3.2 min on 32 vCPUs (AMD EPYC).", "Our DFT code, r²SCAN single point, 2 runs (16 atoms): 31 s (36 k-points) and 46 s (96 k-points) on 4 vCPUs (AMD EPYC).", "Our DFT code, r²SCAN single point with band energies (16 atoms, 72 k-points, bands at 93 k-points): 37 s on 16 vCPUs (AMD EPYC).", "Our DFT code, r²SCAN single point with band energies, 2 runs (16 atoms, bands at 4 k-points): 30 s (54 k-points) and 61 s (72 k-points) on 4 vCPUs (AMD EPYC).", "Our DFT code, HSE06 single point (16 atoms, 54 k-points): 2.6 min on 32 vCPUs (AMD EPYC).", "Our DFT code, r²SCAN DFPT Γ-point phonons, permittivity and Born charges with their ground state (16 atoms, 96 k-points, further k-points of its own for the field's response): 5.2 min on 16 vCPUs (AMD EPYC).", "pydefect, finite-size charge corrections, 11 runs: 2 s each on 4 vCPUs, summing to 22 s.", "Its runs, timed or not, include those on the perfect crystal, and the semilocal search for the defect's structures."]}}